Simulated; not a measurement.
{"formula": "MgGa2Ge", "space_group": "P4/mmm", "property": "electric field gradients and quadrupole couplings", "method": {"name": "r²SCAN", "program": "dft", "known_error": "In our tests on 74 crystals, 83 quadrupole couplings of various elements lay typically 10% from the measured ones, and within 25% four times in five, though small ones can be far off."}, "notes": ["The gradients are for atoms at rest. Vzz is the tensor's principal value of largest size. A coupling is the size of eQVzz/h, for the isotope's tabulated quadrupole moment Q (Stone, IAEA, INDC(NDS)-0833, 2021)."], "caution": "Some of these results are doubtful; see the notes after them.", "values": {"sites": {"Mg": {"Vzz_1e21_V_per_m2": 0.37, "asymmetry": 0.0, "isotope": "25Mg", "quadrupole_coupling_size_MHz": 1.79, "highest_NQR_line_MHz": 0.537}, "Ga": {"Vzz_1e21_V_per_m2": -1.93, "asymmetry": 0.43, "Vzz_axis": "at right angles to c", "isotope": "69Ga", "quadrupole_coupling_size_MHz": 7.98, "highest_NQR_line_MHz": 4.11}, "Ge": {"Vzz_1e21_V_per_m2": 9.41, "asymmetry": 0.0, "isotope": "73Ge", "quadrupole_coupling_size_MHz": 44.6, "highest_NQR_line_MHz": 7.43}}}, "structure": {"cell": {"a": 4.043, "c": 4.42}, "sites": [["Mg", "1a", 0, 0, 0], ["Ga", "2e", 0, 0.5, 0.5], ["Ge", "1c", 0.5, 0.5, 0]], "relaxed_in": "r²SCAN", "starting_structure": "a calculated one from the Alexandria database"}, "ground_state": {"method": "r²SCAN", "program": "dft", "energy_above_hull_meV_per_atom": 171, "magnetic_order": "none"}, "notes_on_the_results": {"notes": ["At Ga, a coarser mesh of k-points changes the gradient by 9%.", "By Löwdin's projections, Ga's p orbital along the axis of Vzz holds 0.77 electrons, and the two across it 0.68 each on average. These counts move charge from anions to cations, so they compare only between sites with like neighbours, and to about 0.03 electron. In our tests an imbalance of under 0.2 electron followed the gradient poorly.", "At Mg and Ge, a coarser mesh of k-points may change the gradient by up to a quarter, or by 0.04 × 10²¹ V/m² where it is small."]}, "run_times": {"this_property": ["r²SCAN single point with electric field gradients (4 atoms, 13,600 k-points): 27 s on 16 vCPUs (Intel Xeon).", "r²SCAN single point with electric field gradients (4 atoms, 5,096 k-points): 33 s on 4 vCPUs (Intel Xeon).", "r²SCAN single point (4 atoms, 2,816 k-points): 26 s on 4 vCPUs (Intel Xeon).", "Together these used 11 vCPU-minutes."]}}